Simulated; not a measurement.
{"formula": "La2Ir4InSb3", "space_group": "P-4m2", "property": "relaxed structure and formation energy", "method": {"name": "r²SCAN", "program": "our DFT code", "known_error": "On compounds other than oxides and halides in our tests, it missed measured formation enthalpies by 0.06 eV per atom and volumes by 1.6% on average. Its competing phases and elements may have used any of our builds. Put on one zero, their energies agreed within 0.13 meV per atom in nine of ten, but about one magnetic run in fifty ended in another state."}, "notes": ["A learned potential took the relaxation's first steps, and DFT finished it. No distortion of lower symmetry was looked for, except any that an order of spins or orbitals brings, so the crystal may be unstable against one.", "The values with spin–orbit coupling rest on a further run, with no atom moved. All the others leave it out. In our tests on six compounds, our DFT code and VASP differed by 0.01 eV per atom on average in the coupling's effect on the formation energy.", "The hull is built from a list of measured and predicted phases of these elements, in the same method. Most of those were relaxed by a learned potential and then loosely by DFT, which in a few left the potential's cell as it was.", "In our tests the cohesive energies of 22 transition metals missed by 0.4 eV per atom on average, and a compound carries its elements' errors in proportion.", "The states at the Fermi level are averaged over about 0.1 eV.", "A label such as Ir1 counts that element's sites, in the structure's order.", "Our list of phases has no other structure of this formula, so none was compared."], "values": {"formation_energy_eV_per_atom": -0.726, "energy_above_hull_meV_per_atom": 15, "cohesive_energy_eV_per_atom": 5.36, "band_gap_eV": 0.0, "states_at_fermi_level_per_eV_per_atom": 0.6, "unenhanced_sommerfeld_coefficient_mJ_per_K2_per_mol_of_atoms": 1.42, "density_g_per_cm3": 11.7, "volume_Å3_per_atom": 21.67, "magnetic_order": "none", "formation_energy_with_spin_orbit_eV_per_atom": -0.708, "band_gap_with_spin_orbit_eV": 0.0, "states_at_fermi_level_with_spin_orbit_per_eV_per_atom": 0.62, "dimensions_of_bonding": 3, "is_polar": false, "nearest_neighbours_Å": {"Ir–Sb": 2.56, "Ir–In": 2.67, "La–Ir": 3.37}, "neighbours": {"La": "8 Ir (4 at 3.37 and 4 at 3.55 Å), 6 Sb (4 at 3.39 and 2 at 3.54 Å) and 2 In at 3.54 Å", "Ir1 and Ir2": "4 Sb at 2.66 Å, 4 Ir at 3.13 Å and 4 La at 3.55 Å", "Ir3": "3 Sb (1 at 2.56 and 2 at 2.67 Å), 2 In at 2.67 Å and 4 La at 3.37 Å", "In": "4 Ir at 2.67 Å, 4 Sb at 3.13 Å and 4 La at 3.54 Å [distorted cuboctahedron]", "Sb1": "4 Ir at 2.67 Å, 4 In at 3.13 Å and 4 La at 3.54 Å [distorted cuboctahedron]", "Sb2": "5 Ir (1 at 2.56 and 4 at 2.66 Å) and 4 La at 3.39 Å"}, "lowest_mixture_of_other_formulas": [{"formula": "La2Ir3Sb4", "space_group": "Pnma", "share_of_atoms": 0.675, "formation_energy_eV_per_atom": -0.86, "structure_is_from": "the Materials Project"}, {"formula": "IrIn2", "space_group": "Fm-3m", "share_of_atoms": 0.15, "formation_energy_eV_per_atom": -0.282, "structure_is_from": "Alexandria"}, {"formula": "LaIr2", "space_group": "Fd-3m", "share_of_atoms": 0.15, "formation_energy_eV_per_atom": -0.781, "structure_is_from": "the Materials Project"}, {"formula": "Ir", "share_of_atoms": 0.025}], "energy_above_that_mixture_meV_per_atom": 15}, "structure": {"cell": {"a": 4.426, "c": 11.062}, "sites": [["La", "2g", 0, 0.5, 0.2507], ["Ir", "1a", 0, 0, 0], ["Ir", "1b", 0.5, 0.5, 0], ["Ir", "2g", 0, 0.5, 0.6358], ["In", "1c", 0.5, 0.5, 0.5], ["Sb", "1d", 0, 0, 0.5], ["Sb", "2g", 0, 0.5, 0.867]], "relaxed_in": "r²SCAN", "before_relaxation": {"source": "a calculated one from the Alexandria database", "space_group": "P-4m2", "cell": {"a": 4.452, "c": 11.11}, "sites": [["La", "2g", 0, 0.5, 0.2502], ["Ir", "1a", 0, 0, 0], ["Ir", "1b", 0.5, 0.5, 0], ["Ir", "2g", 0, 0.5, 0.6361], ["In", "1c", 0.5, 0.5, 0.5], ["Sb", "1d", 0, 0, 0.5], ["Sb", "2g", 0, 0.5, 0.8668]]}}, "notes_on_the_results": {"notes": ["The formation energy is relative to double hcp La, fcc Ir, tetragonal In and rhombohedral Sb.", "No lower state came from starting with parallel or opposed spins."]}, "run_times": {"relaxation_and_ground_state": ["The learned potential PET-MAD, first guess at the structure, which DFT may not use (10 atoms): 9 s on 4 vCPUs (Intel Xeon).", "Our DFT code, r²SCAN single point, 8 runs: from 17 s (10 atoms, 50 k-points, spin-polarised) to 64 s (20 atoms, 72 k-points, spin-polarised, light settings) on 4 vCPUs, summing to 4.0 min.", "Our DFT code, r²SCAN single point, 2 runs (20 atoms, 72 k-points, spin-polarised, light settings): 30 to 32 s each on 16 vCPUs (AMD EPYC).", "Our DFT code, r²SCAN relaxation (10 atoms, 196 k-points, 6 steps): 16 s on 16 vCPUs (AMD EPYC).", "Our DFT code, r²SCAN single point with band energies (10 atoms, 196 k-points, bands at 121 k-points): 14 s on 16 vCPUs (AMD EPYC).", "Our DFT code, r²SCAN single point with density of states (10 atoms, 147 k-points, 1,176-point k-mesh for the density of states): 14 s on 16 vCPUs (AMD EPYC).", "Our DFT code, r²SCAN+SOC single point with density of states (10 atoms, 147 k-points, 1,176-point k-mesh for the density of states): 45 s on 16 vCPUs (AMD EPYC).", "Together these used 57 vCPU-minutes."]}}